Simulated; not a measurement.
{"formula": "USn2S5", "space_group": "C2/c", "property": "electric field gradients and quadrupole couplings", "method": {"name": "r²SCAN+rVV10", "program": "dft", "known_error": "In our tests on 74 crystals, 83 quadrupole couplings of various elements lay typically 10% from the measured ones, and within 25% four times in five, though small ones can be far off."}, "notes": ["The gradients are for atoms at rest. Vzz is the tensor's principal value of largest size. A coupling is the size of eQVzz/h, for the isotope's tabulated quadrupole moment Q (Stone, IAEA, INDC(NDS)-0833, 2021). A site's number counts its element's sites in the structure's order.", "Spin–orbit coupling is left out, which can move the gradients at and beside U and Sn. In our tests it moved some heavy elements' by next to nothing, and Bi's in Bi₂Se₃ by over half.", "The remaining notes are on the crystal's structure and ground state.", "The ground state's two gaps alone don't show whether spin–orbit coupling has inverted the bands.", "With spin–orbit coupling a gap in r²SCAN+rVV10 is usually too narrow, unless the bands are inverted, so it needn't be nearer the real one than the gap without."], "caution": "Some of these results are doubtful; see the notes after them.", "values": {"sites": {"U": {"Vzz_1e21_V_per_m2": null}, "Sn": {"Vzz_1e21_V_per_m2": 2.3, "asymmetry": 0.99}, "S1": {"Vzz_1e21_V_per_m2": 3.03, "asymmetry": 0.64, "Vzz_axis": "along b", "isotope": "33S", "quadrupole_coupling_size_MHz": 5.08, "highest_NQR_line_MHz": 2.71}, "S2": {"Vzz_1e21_V_per_m2": 3.8, "asymmetry": 0.86, "Vzz_axis": "at 89° to its shortest bond (to U)", "isotope": "33S", "quadrupole_coupling_size_MHz": 6.37, "highest_NQR_line_MHz": 3.56}, "S3": {"Vzz_1e21_V_per_m2": 6.3, "asymmetry": 0.76, "Vzz_axis": "at 84° to its shortest bond (to U)", "isotope": "33S", "quadrupole_coupling_size_MHz": 10.6, "highest_NQR_line_MHz": 5.78}}}, "structure": {"cell": {"a": 13.204, "b": 6.998, "c": 9.756, "beta": 112.79}, "sites": [["U", "4a", 0, 0, 0], ["Sn", "8f", 0.1213, 0.493, 0.2137], ["S", "4e", 0, 0.8535, 0.25], ["S", "8f", 0.0916, 0.3058, 0.4676], ["S", "8f", 0.1836, 0.1676, 0.1313]], "relaxed_in": "r²SCAN+rVV10", "starting_structure": "a calculated one from the Alexandria database"}, "ground_state": {"method": "r²SCAN+rVV10", "program": "dft", "energy_above_hull_meV_per_atom": 183, "magnetic_order": "none"}, "notes_on_the_results": {"notes": ["In 10²¹ V/m², Vzz comes out as −15.9 (asymmetry 0.97) at U. That isn't given as a value, since the f shell may be partly filled, and this calculation can't be relied on for which of its orbitals are filled.", "By Löwdin's projections, S1's p orbital along the axis of Vzz holds 1.46 electrons, and the two across it 1.50 each on average; S2's p orbital along the axis of Vzz holds 1.44 electrons, and the two across it 1.51 each on average; S3's p orbital along the axis of Vzz holds 1.40 electrons, and the two across it 1.54 each on average. These counts move charge from anions to cations, so they compare only between sites with like neighbours, and to about 0.03 electron. In our tests an imbalance of under 0.2 electron followed the gradient poorly.", "Where the asymmetry is near 1, Vzz's sign and axis say little.", "The remaining notes are on the crystal's structure and ground state.", "In r²SCAN+rVV10, a gap as narrow as this crystal's is often half the real one, or less."]}, "run_times": {"this_property": ["r²SCAN+rVV10 single point with electric field gradients (16 atoms, 120 k-points): 67 s on 16 vCPUs (Intel Xeon).", "r²SCAN+rVV10 single point (16 atoms, 120 k-points): 33 s on 16 vCPUs (Intel Xeon).", "Together these used 27 vCPU-minutes."]}}